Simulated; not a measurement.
{"formula": "RbPbSbBr6", "space_group": "P312", "property": "refractive index and optical absorption", "method": {"name": "r²SCAN+rVV10 by independent particles, moved to HSE06's gap, without excitons, local fields, phonons or spin–orbit coupling", "program": "dft", "known_error": "In our tests on 54 crystals with direct gaps over 1.2 eV, it missed the refractive index measured below the gap by 3% on average, while Abbe numbers were about a quarter too high, and absorption near the edge was often only half the measured."}, "notes": ["If p, d or f levels of Pb and Sb form a band edge, spin–orbit coupling mixes them, which can brighten a weak or forbidden transition, though not one that parity forbids, and can shrink the spread between polarisations.", "The onsets share the error of HSE06's gap. In our tests on ten halides of Tl or Pb, HSE06 without spin–orbit coupling missed the measured gap by 0.3 eV on average, either way.", "In our tests on five halides of Tl or Pb, HSE06's gap with the coupling was 0.4 to 1.0 eV narrower than the measured one.", "The remaining notes are on the crystal's structure and ground state.", "Without spin–orbit coupling, the gap in r²SCAN+rVV10 of a halide of Tl or Pb is typically about 10% too narrow.", "With spin–orbit coupling a gap in r²SCAN+rVV10 is usually too narrow, so it needn't be nearer the real one than the gap without."], "caution": "Some of these results are doubtful; see the notes after them.", "values": {"refractive_index_at_long_wavelengths": 2.06, "electronic_permittivity": 4.23, "refractive_index_at_589_nm": 2.17, "refractive_index_at_589_nm_by_polarisation": {"across c": 2.18, "along c": 2.15}, "birefringence_at_long_wavelengths": 0.021, "birefringence_at_589_nm": 0.029, "abbe_number": 12, "onset_of_direct_absorption_at_1_per_μm_eV": 3.48, "onset_above_band_gap_eV": 0.09, "onset_of_direct_absorption_at_10_per_μm_eV": 3.64, "direct_absorption_at_589_nm_per_μm": 0, "efficiency_of_an_ideal_solar_cell_0.5_μm_thick_by_direct_absorption_percent": 1.4}, "structure": {"cell": {"a": 7.559, "c": 7.058}, "sites": [["Rb", "1a", 0, 0, 0], ["Pb", "1d", "1/3", "2/3", 0.5], ["Sb", "1f", "2/3", "1/3", 0.5], ["Br", "6l", 0.3839, 0.0208, 0.2609]], "relaxed_in": "r²SCAN+rVV10", "starting_structure": "a calculated one from the Alexandria database"}, "ground_state": {"method": "r²SCAN+rVV10", "program": "dft", "energy_above_hull_meV_per_atom": 54, "magnetic_order": "none"}, "notes_on_the_results": {"notes": ["Every transition is moved up by 0.44 eV, which makes the least direct gap 3.39 eV, as in HSE06. That is also its band gap.", "The transition across r²SCAN+rVV10's least direct gap, at A, is weak: its Kane energy 2|p|²/m is 0.84 eV, as a mean over polarisations (0.00 across c and 2.5 along c). The first transition at that point whose mean Kane energy is 1 eV or more lies 0.48 eV higher.", "Some polarisation reaches 1 per μm at 3.40 eV, and at 3.57 eV all of them do, a spread of 0.17 eV. By axis, it is first reached at 3.57 eV across c and 3.40 eV along c.", "Up to 10 eV, the mean ε₂, smoothed by 0.1 eV, has peaks of 6.1 at 4.1 eV, 12 at 5.5 eV and 5.8 at 6.3 eV.", "Spin–orbit coupling, which is left out, narrows the least direct gap by 0.33 eV, and may move the onsets by as much. A solar cell's efficiency could be far from this one."]}, "run_times": {"this_property": ["HSE06 single point with band energies (9 atoms, 36 k-points, bands at 3 k-points): 66 s on 16 vCPUs (Intel Xeon).", "r²SCAN+rVV10 single point with independent-particle optics (9 atoms, 4×4×4 k-mesh, 99 bands, k·p interpolation between the k-points): 76 s on 4 vCPUs (Intel Xeon).", "r²SCAN+rVV10 single point with independent-particle optics (9 atoms, 4×4×4 k-mesh, 1 k-point for the optics, 24 empty bands): 54 s on 4 vCPUs (Intel Xeon).", "Together these used 26 vCPU-minutes."]}}